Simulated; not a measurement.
{"material": "4 layers of H-MoTe₂, stacked as AbA BcB AbA BcB, in a vertical field", "series": ["4 layers of H-MoTe₂, stacked as AbA BcB AbA BcB: the vertical field changes"], "method": "Plane-wave PAW DFT in VASP, for free-standing layers, in r²SCAN+rVV10, rev-vdW-DF2 and LDA at 380 eV and 12×12 k-points. Each method's structures were relaxed with no field or carriers, and their atoms are held, so only the electrons respond. A uniform field is applied across the layers, with a dipole correction. The stated field is the one in the vacuum, which is D/ε₀, and is positive upward. HSE06 gives single points on the r²SCAN+rVV10 structures, at 350 eV and 6×6 k-points. Levels are generalised Kohn–Sham ones, on the mesh and the lines of symmetry, or for HSE06 on its mesh and at the main method's edges and valleys. There is no spin or spin–orbit coupling. Each layer's type of structure is assumed, and it may never have been made in that form. The FFT grids are set by hand, so that compared runs share them, and VASP warns wherever one is under its accurate size.", "definitions": "A stacking's letters are its planes' sites from the bottom, with capitals for the anions and a space between layers. The potential's step is the electrostatic potential in the vacuum above less that below, and so is positive where the dipole points up. Here the applied field's own drop is taken out, so the step has the layers' own dipole and the induced one. The screened thickness is the step's slope against the field, which for a uniform slab is its thickness times 1 − 1/ε. A gap is null where it wasn't calculated, or where the vacuum's own levels come near the conduction edge. Each list runs over the stated points.", "known_errors": ["The response to a field wasn't checked against measurements. With no field, r²SCAN+rVV10's steps are 10% off measured ones in bilayers and 20% in thicker stacks, for BN and dichalcogenides. It puts MoS₂'s above those of WS₂, MoSe₂ and WSe₂, where the one study of all four puts it lowest.", "With the atoms held, the lattice's own response is missing.", "Band edges and gaps weren't checked against measurements. These methods' gaps, HSE06's included, are usually under a free layer's quasiparticle gap."], "fields_V_per_nm": [-2, -1, -0.4, 0, 0.4, 1, 2], "stack": {"potential's_step_mV": {"r²SCAN+rVV10": [-5092.9, -2571.4, -1059.6, -51.6, 956.4, 2469.6, 4988.9], "rev-vdW-DF2": [-5177.7, -2617.6, -1082.0, -58.2, 965.9, 2501.6, 5062.2], "LDA": [-5139.5, -2603.0, -1083.7, -70.3, 943.1, 2462.4, 4997.0], "HSE06": [-5053.1, null, null, -51.5, null, null, 4949.7]}, "screened_thickness_A": {"r²SCAN+rVV10": 25.2, "rev-vdW-DF2": 25.6, "LDA": 25.34, "HSE06": 25.01}, "gap_eV": {"r²SCAN+rVV10": [0.726, 0.961, 1.017, 1.033, 1.024, 0.88, 0.625], "rev-vdW-DF2": [0.698, 0.798, 0.838, 0.851, 0.846, 0.789, 0.631], "LDA": [0.677, 0.759, 0.792, 0.804, 0.801, 0.769, 0.665], "HSE06": [1.029, null, null, 1.368, null, null, 0.929]}}, "r²SCAN+rVV10_structure_of_the_stack": {"cell_A": [[3.0624, -1.7681, 0.0], [3.0624, 1.7681, 0.0], [0.0, 0.0, 38.0]], "fractional_positions": {"Te": "0.0000 0.0000 0.1698; 0.0000 0.0000 0.2645; 0.3333 0.3333 0.3584; 0.3333 0.3333 0.4531; 0.0000 0.0000 0.5469; 0.0000 0.0000 0.6416; 0.3333 0.3333 0.7355; 0.3333 0.3333 0.8302", "Mo": "0.3333 0.3333 0.2171; 0.6667 0.6667 0.4057; 0.3333 0.3333 0.5942; 0.6667 0.6667 0.7829"}}, "run_times": ["r²SCAN+rVV10 relaxation in VASP, 2 runs (3 atoms): 48 to 109 s each on 8 vCPUs (AMD EPYC, Intel Xeon).", "r²SCAN+rVV10 relaxation in VASP (12 atoms): 671 s on 16 vCPUs (AMD EPYC).", "r²SCAN+rVV10 single point and bands in a field in VASP, 6 runs (12 atoms): 201 to 1,194 s each on 32 vCPUs (AMD EPYC).", "r²SCAN+rVV10 single point and bands in VASP (12 atoms): 161 s on 32 vCPUs (AMD EPYC).", "rev-vdW-DF2 relaxation in VASP, 2 runs (3 to 12 atoms): 74 to 596 s each on 8 vCPUs (AMD EPYC).", "rev-vdW-DF2 single point and bands in a field in VASP, 6 runs (12 atoms): 204 to 1,033 s each on 16 vCPUs (AMD EPYC, Intel Xeon).", "rev-vdW-DF2 single point and bands in VASP (12 atoms): 182 s on 16 vCPUs (Intel Xeon).", "LDA relaxation in VASP, 2 runs (3 to 12 atoms): 40 to 537 s each on 8 vCPUs (AMD EPYC).", "LDA single point and bands in a field in VASP, 6 runs (12 atoms): 112 to 867 s each on 16 vCPUs (AMD EPYC, Intel Xeon).", "LDA single point and bands in VASP (12 atoms): 175 s on 16 vCPUs (AMD EPYC).", "HSE06-D3(BJ) single point in VASP, 3 runs (12 atoms): 1,164 to 2,423 s each on 32 vCPUs (AMD EPYC)."]}